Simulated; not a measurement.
{"formula": "CsGd2F7", "space_group": "Cmmm", "property": "magnetic ordering temperature, exchange couplings and magnons", "method": {"name": "r²SCAN fit to collinear orders' energies, with a classical Monte Carlo", "program": "The DFT code and UppASD 6.0.2", "known_error": "Our tests had too few crystals with such spins to give its error."}, "notes": ["These values belong to the calculated collinear order, which may well not be the real one, and another order would have others.", "The couplings are from the energies of collinear orders, with the relaxed crystal held. 16 runs were made, in cells of up to 20 atoms. The k-meshes have 30 to 48 points.", "The magnons are from linear spin-wave theory without anisotropy.", "The Curie–Weiss temperature is much rougher than an ordering temperature, and can have the wrong sign where couplings compete.", "A coupling's neighbours are the number of such pairs that an atom of its first site has, on average.", "With the same couplings, quantum spins S would have mean-field and Curie–Weiss temperatures (S + 1)/S times as large as these classical ones.", "The model leaves out the spins' dipolar energy, which matters where they order at a few kelvin.", "The remaining notes are on the crystal's structure and ground state.", "The gap of a halide in r²SCAN is typically 25 to 35% too narrow, by our tests.", "r²SCAN can choose the wrong magnetic order, or give one to a crystal that really has none."], "caution": "The crystal's structure or ground state is in some doubt; see the notes after the results.", "structure": {"cell": {"a": 7.139, "b": 11.686, "c": 4.47}, "sites": [["Cs", "2a", 0, 0, 0], ["Gd", "4j", 0, 0.3077, 0.5], ["F", "2c", 0.5, 0, 0.5], ["F", "4i", 0, 0.2949, 0], ["F", "8q", 0.1889, 0.1475, 0.5]], "relaxed_in": "r²SCAN", "starting_structure": "a calculated one, made by putting other elements into a structure from the Materials Project or the Crystallography Open Database and relaxing it with the learned potential PET-OMat"}, "values": {"neel_temperature_K": 0.85, "mean_field_temperature_K": 1.5, "curie_weiss_temperature_K": -0.96, "model_keeps_the_order": true, "magnon_bandwidth_meV": 0.13, "fastest_magnon_speed_km_per_s": 0.045, "slowest_magnon_speed_km_per_s": 0.02, "mean_spins_with_what_they_induce_μB": {"Gd": 7.0}, "chief_couplings": [{"pair": "Gd–Gd", "distance_Å": 3.82, "neighbours": 2, "spins": "parallel", "J_meV": 0.04}, {"pair": "Gd–Gd", "distance_Å": 4.47, "neighbours": 2, "spins": "opposed", "J_meV": -0.09}, {"pair": "Gd–Gd", "distance_Å": 4.5, "neighbours": 1, "spins": "opposed", "J_meV": -0.14}, {"pair": "Gd–Gd", "distance_Å": 6.34, "neighbours": 2, "spins": "parallel", "J_meV": 0.0}, {"pair": "Gd–Gd", "distance_Å": 6.85, "neighbours": 4, "spins": "opposed", "J_meV": 0.0}, {"pair": "Gd–Gd", "distance_Å": 7.14, "neighbours": 2, "spins": "parallel", "J_meV": 0.0}]}, "ground_state": {"method": "r²SCAN", "program": "dft", "energy_above_hull_meV_per_atom": 27, "magnetic_order": "antiferromagnetic", "kind_of_order_is_decided_in_this_method": false}, "notes_on_the_results": {"notes": ["They are fitted to E = −Σ J e·e over pairs of unit vectors, so a positive J favours parallel spins. There are 7 couplings, out to 7.1 Å, which take in those of longer bonds. Of the couplings, 1 is too small to tell from none, and taken as none. The fit misses the energies by 0.00 meV per spin, where those energies span 0.39 meV per spin.", "All of one atom's couplings add up to: Gd +0.39 meV. In such a sum each counts as positive where it favours this order. In the model, parallel spins lie 0.32 meV per spin above this order, with the structure held.", "In the model this order is stable against every small turn, so no spiral, canting or other order lies lower.", "The remaining notes are on the crystal's structure and ground state.", "The magnetic order is undecided, since the lowest states are too close to rank with confidence.", "The gap depends on the order: in r²SCAN and on the same k-points, another state, with a net moment of 14.0 μB per formula unit, has a gap that is 0.11 eV narrower."]}, "run_times": {"this_property": ["r²SCAN single point, 16 runs (spin-polarised): from 7 s (10 atoms, 48 k-points) to 24 s (20 atoms, 36 k-points) on 4 vCPUs, summing to 3.7 min.", "UppASD, classical Heisenberg Monte Carlo temperature scan with the model's ground state and spin waves (4 spins and 26 couplings per cell, supercells of some thousands of spins): 20 s on 16 vCPUs (AMD EPYC).", "Together these used 20 vCPU-minutes."]}}